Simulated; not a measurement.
{"formula": "Pt3Cu2", "space_group": "P-3m1", "property": "optical response and colour of a metal", "method": {"name": "r²SCAN", "program": "dft", "known_error": "In our tests on 21 metals, its reflectance near 633 nm missed the measured one by 4 percentage points in the median, but by 19 to 28 in copper, TiN and AuAl₂, and in an earlier test by 38 in VN."}, "notes": ["The spectrum is that of independent particles, without local fields or spin–orbit coupling. The free electrons' damping isn't calculated, but taken as 0.1 eV. The transitions between bands are smeared by 0.1 eV, and their lifetimes, which would smooth peaks and dips, are left out.", "A reflectance is a flat surface's at normal incidence, and the colour is that of its mirror reflection in daylight. They and ε are means over polarisations. The film is free-standing and has that mean ε, and the sunlight is AM1.5G. The sphere is far smaller than the wavelength, and a value for a range is a mean over photon energy.", "r²SCAN puts the filled d bands of Cu too high, so any transitions from them begin too low, in a true metal by some tenths of an eV.", "The lowest plasmon is taken as the first energy at which ε₁ rises through zero with an ε₂ under 2, or under 5 if that zero is sharp."], "caution": "The crystal's structure or ground state is in some doubt; see the notes after the results.", "values": {"unscreened_plasma_energy_of_free_electrons_eV": 7.28, "least_unscreened_plasma_energy_over_polarisations_eV": 5.37, "polarisation_of_plasmon_and_onset": "across c", "lowest_plasmon_eV": null, "interband_onset_eV": null, "reflectance_percent": {"450 nm": 61, "550 nm": 67, "633 nm": 70, "650 nm": 71}, "permittivity_at_633_nm": {"ε1": -14, "ε2": 18}, "interband_ε2": {"0.5 eV": 88, "0.75 eV": 59, "1 eV": 39, "1.25 eV": 28, "1.5 eV": 21, "2 eV": 17, "3 eV": 11, "5 eV": 5.0}, "plasmonic_quality_−ε1/ε2_at_633_nm": 0.79, "colour_CIELAB": {"L*": 85, "a*": 1, "b*": 5, "C*": 5}, "sunlight_absorbed_by_an_opaque_piece_percent": 26, "daylight_through_a_10_nm_film_percent": 25, "width_of_hyperbolic_range_eV": 0.0, "absorption_of_a_small_sphere_in_water_um2_per_um3": {"400 to 700 nm": 17, "700 to 1350 nm": 3.0}, "mean_interband_ε2_from_800_to_2500_nm": 45}, "structure": {"cell": {"a": 2.712, "c": 10.993}, "sites": [["Pt", "1a", 0, 0, 0], ["Pt", "2d", "1/3", "2/3", 0.387], ["Cu", "2d", "1/3", "2/3", 0.8061]], "relaxed_in": "r²SCAN", "starting_structure": "a calculated one from the Alexandria database"}, "ground_state": {"method": "r²SCAN", "program": "dft", "energy_above_hull_meV_per_atom": 31, "magnetic_order": "none"}, "notes_on_the_results": {"notes": ["The free electrons' plasma energy is 7.28 eV (8.1 across c and 5.4 along c). The plasmon is given for light polarised across c, where the crystal conducts best. That polarisation's ε₁ first rises through zero at 5.79 eV, but with an ε₂ of 4.2 that is too damped to count as a plasmon. With such a loss a zero counts only if its width is under a fifth of its energy, and this one's width is 3.56 eV. That polarisation has no plasmon up to 24 eV.", "For light polarised across c, the ε₂ of the transitions between bands is already over 1 at 0.3 eV, the lowest energy that is looked at, so no onset is given.", "At 633 nm, by axis, ε is −17 + 17i across c and −8.8 + 19i along c. Depending on the polarisation, it reflects 74% across c and 63% along c, a contrast of 10 points by the unrounded values.", "The absorption of a small sphere of it in water has no strong, clear peak between 0.5 and 5 eV, but rises to 92 μm² per μm³ by 5 eV. The sphere's plasmon needs ε₁ near −3.5 and a small ε₂.", "From 5.44 eV to 5.78 eV, ε₁ is negative for one polarisation and positive for another. But to count as hyperbolic it has to be larger in size than ε₂ in both, and no such range is 0.05 eV wide. Within that stretch it comes nearest at 5.70 eV, where ε is −0.26 + 4.1i across c and 0.28 + 4.7i along c.", "The remaining notes are on the crystal's structure and ground state.", "Another structure of this formula, one from Alexandria in space group R-3m, lies 13 meV per atom below the crystal."]}, "run_times": {"this_property": ["r²SCAN single point with independent-particle optics (5 atoms, 972 k-points, 88 bands, k·p interpolation between the k-points): 57 s on 4 vCPUs (Intel Xeon)."]}}